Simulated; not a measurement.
{"formula": "Y4Hf3O12", "space_group": "P-1", "property": "point defect", "of": {"defect": "Hf vacancy", "site": ["Hf", "2i", 0.3525, 0.6708, 0.4476]}, "method": {"name": "r²SCAN supercell at one k-point, searched from several starting structures in PBEsol, corrected for its size, and set against HSE06's band edges", "program": "VASP 6.6.1, with our DFT code for the band edges and the permittivity, and pydefect 0.10.1 for the correction"}, "notes": ["Each charge's spin was chosen at a k-point that splits degenerate levels, and in PBEsol unless another came close there, so a higher one may be the true one. Only the nearest neighbours are listed, so longer bonds may be left out.", "The remaining notes are on the crystal's structure and ground state.", "The gap in r²SCAN is typically 20 to 30% too narrow, by our tests."], "caution": "Some of these results are doubtful; see the notes after them.", "structure": {"cell": {"a": 6.336, "b": 6.432, "c": 12.714, "alpha": 99.26, "beta": 99.21, "gamma": 99.31}, "sites": [["Y", "2i", 0.1139, 0.1332, 0.4016], ["Y", "2i", 0.1909, 0.3888, 0.6822], ["Y", "2i", 0.2045, 0.3902, 0.1815], ["Y", "2i", 0.358, 0.6951, 0.9483], ["Hf", "2i", 0.1073, 0.1426, 0.9055], ["Hf", "2i", 0.3525, 0.6708, 0.4476], ["Hf", "2i", 0.4911, 0.9929, 0.7467], ["O", "2i", 0.0647, 0.8337, 0.9622], ["O", "2i", 0.0698, 0.4129, 0.8426], ["O", "2i", 0.0916, 0.8182, 0.4615], ["O", "2i", 0.0952, 0.4338, 0.343], ["O", "2i", 0.1796, 0.0545, 0.7165], ["O", "2i", 0.1851, 0.0328, 0.2039], ["O", "2i", 0.3132, 0.402, 0.028], ["O", "2i", 0.3287, 0.423, 0.534], ["O", "2i", 0.4223, 0.076, 0.9046], ["O", "2i", 0.4263, 0.7005, 0.2944], ["O", "2i", 0.4273, 0.6835, 0.7783], ["O", "2i", 0.476, 0.1161, 0.4106]], "relaxed_in": "r²SCAN", "starting_structure": "a guess, made by putting other elements into another crystal's structure, and relaxing or resizing it with learned potentials"}, "values": {"stable_charges": null, "transition_levels": null, "formation_energy_with_fermi_level_at_valence_band_top_eV": null, "formation_energy_with_fermi_level_in_mid_gap_eV": null}, "ground_state": {"method": "r²SCAN", "program": "our DFT code", "energy_above_hull_meV_per_atom": 10, "magnetic_order": "none"}, "notes_on_the_results": {"notes": ["Charges from +4 to −4 were calculated, in a supercell of 114 atoms whose images lie 9.7 Å apart. There, at one mean-value k-point, away from Γ, VASP relaxed 91 defect structures with PBEsol, and then, with r²SCAN, the best at each charge that the defect held. A relaxation stops, often at its first step in the second functional, once it is predicted to gain under 4 meV more in the first or 8 meV in the second, and that gain is counted. One that runs out of steps may have up to 50 meV left. The size correction (after Kumagai and Oba) uses a static permittivity of 17 to 21 by axis. Of three sites it is on the one that is lowest at a charge of −4, by 0.30 and 1.14 eV in PBEsol. Its other charges were started only there, and on another site its levels may differ.", "The band edges are HSE06's, by our DFT code, 6.1 eV apart. Aligned by the mean electrostatic potential, HSE06's valence-band top lies 0.73 eV below r²SCAN's, and its conduction-band bottom 0.34 eV above r²SCAN's, whose gap is 5.05 eV with the supercell's settings. These values leave out spin–orbit coupling, which hardly changes the ground state's gap. Unless it is said below, a deep level stays put while those edges move, so its depth changes by that edge's shift.", "The defect's levels aren't settled, since at a charge of 0 a run didn't finish or didn't settle.", "The study goes on without counting those runs of the defect, so none of the numbers below is settled. As the Fermi level rises through the gap, the defect's charge goes from +3 to +1, then 0, then −1, then −4. (+3/+1) lies 0.53 eV above the valence-band top and 5.59 eV below the conduction-band bottom. It takes more than one electron at once (negative U), and there the charge +2 lies 0.14 eV higher. (+1/0) lies 1.34 eV above the valence-band top and 4.78 eV below the conduction-band bottom. (0/−1) lies 1.58 eV above the valence-band top and 4.53 eV below the conduction-band bottom. (−1/−4) lies 1.88 eV above the valence-band top and 4.23 eV below the conduction-band bottom. It takes more than one electron at once (negative U), and there the charge −2 lies 0.19 eV higher and −3 lies 0.12 eV higher.", "At a charge of −4, its 6 nearest O (at first 2.05 to 2.19 Å away) move by 0.2 to 0.6 Å outwards. At a charge of −1, with one unpaired electron and 89% of the atoms' spin on two O, its 6 nearest O (at first 2.05 to 2.19 Å away) move by up to 0.5 Å outwards and 0.3 Å inwards, and two O have formed a bond of 1.35 Å. At a charge of 0, one O atom nearby moves 2.0 Å, into the empty site, and then has 2 O at 1.47 Å. At a charge of +1, with one unpaired electron and 82% of the atoms' spin on three O, one O atom nearby moves 2.1 Å, into the empty site, and then has 2 O at 1.38 Å. At a charge of +3, with three unpaired electrons and 87% of the atoms' spin on six O, one O atom nearby moves 1.0 Å towards the site, and then has 1 O at 1.36 Å, while 2 other O atoms move 0.7 to 1.0 Å, and 4 atoms have between them formed 2 O–O bonds of 1.36 Å.", "Formation energy, not settled: 1.58 eV with the Fermi level in mid-gap (4.18 eV at the valence-band top and −10.65 eV at the conduction-band bottom), under the conditions of growth that favour the defect most, with a chemical potential, counted from the element at 0 K, of −9.37 eV for Hf, in equilibrium with O₂ gas at 1000 K and 1 bar and solid Y₂O₃ from the Materials Project. Under the conditions that favour it least, it costs 9.32 eV more. Where the energy is below zero, the defect would form until it had moved the Fermi level.", "At a charge of −1 the defect can capture an electron from the conduction-band bottom, which frees 4.04 eV. Its luminescence isn't settled, since its levels aren't, so these numbers are only for information. The atoms then move, by 11.4 amu^½ Å in mass-weighted distance, and give 1.60 eV to phonons, so the emission peaks at 2.44 eV. Of that relaxation, 0.37 eV is the correction for the cell's size, mostly for the ions' polarisation beyond it. The motion and its forces are only those within the cell. By the forces that set off that motion, the phonons' mean energy is 84 meV, and so the Huang–Rhys factor is 19. That makes the band 0.86 eV wide at half its height in the cold, and 0.90 eV at 300 K. The two states' parabolas cross 0.93 eV up, which is the classical barrier to capture without light. Any error in HSE06's gap passes into these energies. This capture is at the level (−1/−2), 2.08 eV above the valence-band top and 4.04 eV below the conduction-band bottom. That isn't among the levels above, since the state at a charge of −2 misses being stable by 0.19 eV where it comes nearest. In that state, its 6 nearest O (at first 2.05 to 2.19 Å away) move by up to 0.6 Å outwards and 0.4 Å inwards, and two O have formed a bond of 1.52 Å.", "At a charge of +2 and 0 at least one starting structure didn't settle, or rearranged the whole cell, and is left out. At a charge of −2 or above, the vacancy's holes can bond the anions around it in many ways. So further starting structures brought those anions together, or moved one towards the empty site. The most promising new structures, if any, were also relaxed in r²SCAN, and count where it finds them clearly lower. A still lower one isn't ruled out.", "The remaining notes are on the crystal's structure and ground state.", "The crystal lies 10 meV per atom above another structure of this formula, one from our own calculations in space group P-1 too but with its atoms arranged differently."], "on_the_method": {"known_error": "This sort of defect wasn't checked systematically, but donors' levels deeper than 0.1 eV were 0.4 eV from measured ones on average, and anion vacancies' 0.6 eV; formation energies were 0.5 eV off for Schottky and Frenkel pairs, nearly all in halides, and a like calculation of neutral oxygen vacancies was 0.8 eV off."}}, "run_times": {"this_property": ["Our DFT code, r²SCAN single point (38 atoms, 24 k-points): 10 s on 16 vCPUs (AMD EPYC).", "Our DFT code, HSE06 single point with band energies (38 atoms, 12 k-points, bands at 6 k-points): 7.8 min on 16 vCPUs (AMD EPYC).", "Our DFT code, r²SCAN single point with band energies (38 atoms, 50 k-points, bands at 4 k-points): 20 s on 16 vCPUs (Intel Xeon).", "Our DFT code, r²SCAN DFPT Γ-point phonons, permittivity and Born charges with their ground state (38 atoms, 24 k-points, further k-points of its own for the field's response): 3.6 min on 16 vCPUs (AMD EPYC).", "pydefect, finite-size charge corrections, 89 runs: 2 to 4 s each on 4 vCPUs, summing to 3.9 min.", "Its runs, timed or not, include those on the perfect crystal, and any on an element, but not those behind its hull of competing phases."]}}